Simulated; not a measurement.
{"formula": "In4As3P", "space_group": "Pmm2", "property": "surface energy and band edges", "of": {"face": "(0 0 1)", "terminations": ["In, with 2 As at 1.48 Å beneath it as cut", "In, with AsP at 1.44 Å beneath it as cut"]}, "method": {"name": "r²SCAN+rVV10 on a slab, with HSE06 for the band edges that are marked so", "program": "dft", "known_error": "In our tests on ten faces, ionisation energies were on average 0.4 eV off in HSE06 and 0.8 in r²SCAN, and up to 1.1 and 1.7 too low (MgO), and seven faces' affinities 0.3 and 0.4 eV off on average, and up to 0.9 and 1.2; the surface energy is untested."}, "notes": ["The cut parts a slightly buckled plane of atoms, and a face that ends in the whole plane can have very different values.", "The cut breaks 11.0 In–As (2.63 Å) bonds per nm², for the two new faces together.", "The slab's two sides differ, so its energy and stress are their means, and any pair of numbers is in the order of the terminations.", "The slab is bare and stoichiometric. A learned potential (PET-OMat) chose its cut and starting positions, from which r²SCAN+rVV10 relaxed it, with its middle held. A reconstruction may have been missed."], "caution": "Some of these results are doubtful; see the notes after them.", "values": {"mean_surface_energy_J_per_m2": 0.98, "ionisation_energy_eV": [4.95, 4.53], "electron_affinity_eV": [4.61, 4.2], "ionisation_energy_hse06_eV": [5.08, 4.62], "electron_affinity_hse06_eV": [4.44, 3.98], "mean_tensile_surface_stress_averaged_over_directions_N_per_m": 0.6, "outer_atoms_move_out_from_slab_middle_A": [{"In": -1.35}, {"In": {"least": -1.07, "greatest": -0.03}}]}, "structure": {"cell": {"a": 4.264, "b": 8.531, "c": 6.032}, "sites": [["In", "1a", 0, 0, 0], ["In", "1b", 0, 0.5, 0.0151], ["In", "2h", 0.5, 0.2559, 0.4998], ["As", "1c", 0.5, 0, 0.2544], ["As", "2g", 0, 0.2536, 0.7538], ["P", "1d", 0.5, 0.5, 0.2532]], "relaxed_in": "r²SCAN+rVV10", "starting_structure": "a calculated one from the Materials Project", "slab": {"atoms": 64, "thickness_A": 24.1, "surface_cell": {"a": 8.53, "b": 8.53, "gamma": 90.0}}}, "ground_state": {"method": "r²SCAN+rVV10", "program": "dft", "energy_above_hull_meV_per_atom": 2, "magnetic_order": "none"}, "notes_on_the_results": {"notes": ["Relaxing forms new As–As bonds of 2.52 Å, and doubles the face's cell.", "It moves In atoms by up to 1.5 Å, so the values are of a face that has rearranged, and may no longer end as it was cut.", "Another cut of this face gives 0.92 J/m², as the mean of its two sides.", "The remaining notes are on the crystal's structure and ground state.", "In r²SCAN+rVV10, a gap as narrow as this crystal's is often half the real one, or less."]}, "run_times": {"this_property": ["The learned potential PET-OMat, first guess at the structure, which DFT may not use (8 atoms): 8 s on 4 vCPUs (AMD EPYC).", "The learned potential PET-OMat, screening and relaxations of candidate slabs, 3 runs (at most 128 atoms): from 32 s (1 face) to 3.5 min (13 faces) on 16 vCPUs, summing to 5.4 min.", "r²SCAN+rVV10 single point, 20 runs: from 16 s (16 atoms, 35 k-points, cell with vacuum) to 4.0 min (64 atoms, 49 k-points, cell with vacuum) on 16 vCPUs (AMD EPYC), summing to 20 min.", "r²SCAN+rVV10 single point, 6 runs: from 11 s (8 atoms, 140 k-points) to 38 s (16 atoms, 35 k-points, cell with vacuum) on 4 vCPUs, summing to 2.3 min.", "r²SCAN+rVV10 relaxation in a fixed cell (16 atoms, 24 k-points, cell with vacuum, 4 steps): 41 s on 4 vCPUs (Intel Xeon 6975P-C).", "r²SCAN+rVV10 relaxation in a fixed cell, 9 runs (cell with vacuum): from 22 s (16 atoms, 24 k-points, 5 steps) to 3.0 min (64 atoms, 9 k-points, 8 steps) on 16 vCPUs (AMD EPYC), summing to 10 min.", "r²SCAN+rVV10 single point with band energies, 5 runs (cell with vacuum): from 51 s (24 atoms, 35 k-points, bands at 26 k-points) to 3.2 min (64 atoms, 16 k-points, bands at 16 k-points) on 16 vCPUs (AMD EPYC), summing to 8.2 min.", "r²SCAN+rVV10 single point with band energies (8 atoms, 108 k-points, bands at 1 k-point): 15 s on 4 vCPUs (AMD EPYC).", "HSE06 single point with band energies (8 atoms, 108 k-points, bands at 3 k-points): 49 s on 16 vCPUs (AMD EPYC).", "HSE06 single point, 5 runs (cell with vacuum): from 3.9 min (16 atoms, 12 k-points) to 46 min (48 atoms, 4 k-points) on 16 vCPUs (AMD EPYC), summing to 1.8 h.", "Together these used 41 vCPU-hours.", "These runs were for 5 cuts of its faces together."]}}